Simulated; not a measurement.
{"formula": "YSc6Hf2", "space_group": "P-6m2", "property": "electric field gradients and quadrupole couplings", "method": {"name": "r²SCAN", "program": "dft", "known_error": "In our tests on 74 crystals, none a known magnet or with a U, 83 quadrupole couplings lay typically 10% from the measured ones, but small ones can be far off, and in four salts with nearly degenerate d orbitals Fe's Mössbauer splittings were mostly 1.6 to 3 times too large."}, "notes": ["The gradients are for atoms at rest. Vzz is the tensor's principal value of largest size. A coupling is the size of eQVzz/h, for the isotope's tabulated quadrupole moment Q (Stone, IAEA, INDC(NDS)-0833, 2021). A site's number counts its element's sites in the structure's order.", "Spin–orbit coupling is left out, which can move the gradients at and beside Hf. In our tests it moved some heavy elements' by next to nothing, and Bi's in Bi₂Se₃ by over half.", "The remaining notes are on the crystal's structure and ground state.", "r²SCAN can give a metal moments that are too large, or that the real one lacks, and can choose the wrong order."], "caution": "Some of these results are doubtful; see the notes after them.", "values": {"sites": {"Y": {"Vzz_1e21_V_per_m2": -5.45, "asymmetry": 0.0}, "Sc1": {"Vzz_1e21_V_per_m2": 0.81, "asymmetry": 0.0, "Vzz_axis": "along c", "isotope": "45Sc", "quadrupole_coupling_size_MHz": 4.31, "highest_NQR_line_MHz": 0.924}, "Sc2": {"Vzz_1e21_V_per_m2": 0.89, "asymmetry": 0.0, "Vzz_axis": "along c (towards a neighbouring Sc)", "isotope": "45Sc", "quadrupole_coupling_size_MHz": 4.75, "highest_NQR_line_MHz": 1.02}, "Sc3": {"Vzz_1e21_V_per_m2": -0.41, "asymmetry": 0.0, "Vzz_axis": "along c", "isotope": "45Sc", "quadrupole_coupling_size_MHz": 2.17, "highest_NQR_line_MHz": 0.464}, "Hf": {"Vzz_1e21_V_per_m2": 23.4, "asymmetry": 0.0, "isotope": "177Hf", "quadrupole_coupling_size_MHz": 1906, "highest_NQR_line_MHz": 408}}}, "structure": {"cell": {"a": 3.3, "c": 24.05}, "sites": [["Y", "1a", 0, 0, 0], ["Sc", "2g", 0, 0, 0.2298], ["Sc", "2g", 0, 0, 0.436], ["Sc", "2h", "1/3", "2/3", 0.119], ["Hf", "2h", "1/3", "2/3", 0.3336]], "relaxed_in": "r²SCAN", "starting_structure": "a calculated one from the Alexandria database"}, "ground_state": {"method": "r²SCAN", "program": "dft", "energy_above_hull_meV_per_atom": 66, "magnetic_order": "ferrimagnetic", "kind_of_order_is_decided_in_this_method": false}, "notes_on_the_results": {"notes": ["At Y and Hf, a coarser mesh of k-points may change the gradient by up to a quarter, or by 0.04 × 10²¹ V/m² where it is small.", "The gradients are those of the magnetic state, whose order, uneven filling of the orbitals or slight distortion can give a site a gradient or an asymmetry that the structure's symmetry forbids. Where it makes a site's atoms differ, the largest is given. Vzz runs from +0.76 to +0.81 at Sc1, from +0.86 to +0.89 at Sc2 and from −0.41 to −0.06 at Sc3. An NQR line leaves out the hyperfine field of that order, which would split it.", "The remaining notes are on the crystal's structure and ground state.", "The magnetic order is undecided, since the lowest states are too close to rank with confidence."]}, "run_times": {"this_property": ["r²SCAN single point with electric field gradients, 2 runs (9 atoms, spin-polarised): 77 s (900 k-points) and 2.5 min (2,352 k-points) on 16 vCPUs (AMD EPYC)."]}}